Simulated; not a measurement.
{"formula": "GaAl3O6", "space_group": "R-3", "property": "Bader charges", "method": {"name": "r²SCAN, with Bader's analysis of the density", "program": "our DFT code", "known_error": "In our tests on over 100 crystals, our DFT code's and VASP's mean charges of an element differed by 0.01 e in the median, and by about 0.3 e at most, in perchlorates, where our DFT code's match a calculation with all the electrons."}, "notes": ["A Bader charge is not an oxidation state: in a salt it's usually smaller, and in an alloy it also counts how the atoms share the space.", "Our own script averages the atoms' charges, and gives any maximum of the density on a bond between two like atoms of a non-metal or metalloid to those atoms.", "The remaining notes are on the crystal's structure and ground state.", "The gap in r²SCAN is typically 20 to 30% too narrow, by our tests."], "values": {"mean_charges_e": {"Ga": 2.01, "Al": 2.59, "O": -1.63}, "mean_basin_volumes_Å3": {"Ga": 6.8, "Al": 3.2, "O": 11.9}}, "structure": {"cell": {"a": 4.816, "c": 26.233}, "sites": [["Ga", "6c", 0, 0, 0.0722], ["Al", "6c", 0, 0, 0.1751], ["Al", "6c", 0, 0, 0.3246], ["Al", "6c", 0, 0, 0.4272], ["O", "18f", 0.0011, 0.3114, 0.1259], ["O", "18f", 0.0115, 0.7051, 0.3746]], "relaxed_in": "r²SCAN", "starting_structure": "an ordered model of a disordered alloy, made by putting other elements into a structure from the Materials Project or the Crystallography Open Database and relaxing it with the learned potential PET-OMat"}, "ground_state": {"method": "r²SCAN", "program": "our DFT code", "energy_above_hull_meV_per_atom": 13, "magnetic_order": "none"}, "run_times": {"this_property": ["Our DFT code, r²SCAN single point with Bader charges (20 atoms, 256 k-points): 6 s on 16 vCPUs (AMD EPYC)."]}}